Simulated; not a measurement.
{"formula": "Hg3TeS2", "space_group": "Cc", "property": "dielectric response", "method": {"name": "r²SCAN perturbation theory for the field, and r²SCAN+rVV10 finite displacements for the vibrations, at 0 K", "program": "dft", "known_error": "In our tests against measurements, in r²SCAN, electronic permittivities were typically 5% off (81 crystals)."}, "notes": ["HSE06, or a U, can also open a gap in a crystal that is really a metal, and an insulator's response then doesn't apply to it."], "caution": "The crystal's structure or ground state is in some doubt; see the notes after the results.", "structure": {"cell": {"a": 7.459, "b": 12.968, "c": 7.46, "beta": 109.43}, "sites": [["Hg", "4a", 0, 0.0798, 0], ["Hg", "4a", 0.0254, 0.2373, 0.5075], ["Hg", "4a", 0.0299, 0.3971, 0.0336], ["Te", "4a", 0.3967, 0.0842, 0.1377], ["S", "4a", 0.3907, 0.2595, 0.6401], ["S", "4a", 0.392, 0.4174, 0.1359]], "relaxed_in": "r²SCAN+rVV10", "starting_structure": "a calculated one from the Alexandria database"}, "values": {"static_permittivity": null, "electronic_permittivity": null, "ionic_permittivity": null, "refractive_index": null, "principal_refractive_indices": null, "birefringence": null, "reflectance_below_the_gap": null, "electronic_polarisability_Å3_per_formula_unit": null, "static_permittivity_tensor": null, "electronic_permittivity_tensor": null, "born_charges_e": null, "infrared_active_frequencies_cm-1": null, "permittivity_that_each_adds": null, "other_optical_frequencies_cm-1": null, "highest_polar_longitudinal_frequency_cm-1": null}, "ground_state": {"method": "r²SCAN+rVV10", "program": "dft", "energy_above_hull_meV_per_atom": 43, "magnetic_order": "none"}, "notes_on_the_results": {"notes": ["No permittivity is given. In r²SCAN+rVV10 the crystal has no gap, so it screens a steady field completely.", "The crystal has no gap in r²SCAN+rVV10, and a separate run found one of 0.12 eV in HSE06. Band gap in HSE06, with spin–orbit coupling: none, or under 0.05 eV, against 0.12 eV without it.", "The remaining notes are on the crystal's structure and ground state.", "The ground state's bands, in r²SCAN+rVV10, touch or overlap only slightly, and that functional can close a real gap."]}}